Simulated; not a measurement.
{"formula": "LiAl(NH2)4", "space_group": "P2_1/c", "property": "point defect", "of": {"defect": "Al on N's site", "site_is_one_of": [["N", "4e", 0.2063, 0.5404, 0.2252], ["N", "4e", 0.2578, 0.7409, 0.969], ["N", "4e", 0.2618, 0.5381, 0.75], ["N", "4e", 0.3113, 0.2382, 0.017]]}, "method": {"name": "r²SCAN+rVV10 supercell at one k-point, searched from several starting structures in PBEsol, corrected for its size, and set against HSE06's band edges", "program": "VASP 6.6.1, with our DFT code for the band edges and the permittivity, and pydefect 0.10.1 for the correction"}, "notes": ["Charges from +2 to −2 were calculated, in a supercell of 112 atoms whose images lie 10.1 Å apart. There, at one mean-value k-point, away from Γ, VASP relaxed 19 defect structures with PBEsol, and then, with r²SCAN+rVV10, the best at each charge that the defect held. A relaxation stops, often at its first step in the second functional, once it is predicted to gain under 4 meV more in the first or 8 meV in the second, and that gain is counted. One that runs out of steps may have up to 50 meV left. The size correction (after Kumagai and Oba) uses a static permittivity of 3.7 to 4.4 by axis. Of the four sites that N has, only three were calculated.", "Only the nearest neighbours are listed, so longer bonds may be left out.", "The remaining notes are on the crystal's structure and ground state.", "The gap in r²SCAN+rVV10 is typically 20 to 30% too narrow, by our tests."], "caution": "Some of these results are doubtful; see the notes after them.", "structure": {"cell": {"a": 7.173, "b": 7.07, "c": 11.601, "beta": 126.99}, "sites": [["Li", "4e", 0.1507, 0.0384, 0.3772], ["Al", "4e", 0.3631, 0.7373, 0.3569], ["N", "4e", 0.2063, 0.5404, 0.2252], ["N", "4e", 0.2578, 0.7409, 0.969], ["N", "4e", 0.2618, 0.5381, 0.75], ["N", "4e", 0.3113, 0.2382, 0.017], ["H", "4e", 0.1023, 0.6953, 0.4274], ["H", "4e", 0.1421, 0.5592, 0.6422], ["H", "4e", 0.2088, 0.5474, 0.1385], ["H", "4e", 0.2368, 0.2498, 0.5686], ["H", "4e", 0.2461, 0.115, 0.9605], ["H", "4e", 0.2525, 0.0942, 0.7633], ["H", "4e", 0.3657, 0.7203, 0.5742], ["H", "4e", 0.3913, 0.038, 0.2605]], "relaxed_in": "r²SCAN+rVV10", "starting_structure": "a calculated one from the Open Quantum Materials Database"}, "values": {"stable_charges": null, "transition_levels": null, "formation_energy_with_fermi_level_at_valence_band_top_eV": null, "formation_energy_with_fermi_level_in_mid_gap_eV": null}, "ground_state": {"method": "r²SCAN+rVV10", "program": "our DFT code", "energy_above_hull_meV_per_atom": 0, "magnetic_order": "none"}, "notes_on_the_results": {"notes": ["The band edges are HSE06's, by our DFT code, 5.0 eV apart. Aligned by the mean electrostatic potential, HSE06's valence-band top lies 0.69 eV below r²SCAN+rVV10's, and its conduction-band bottom 0.38 eV above r²SCAN+rVV10's, whose gap is 3.94 eV with the supercell's settings. Unless it is said below, a deep level stays put while those edges move, so its depth changes by that edge's shift.", "The defect's levels aren't settled, since at a charge of +2 the whole cell rearranged.", "The study goes on without counting those runs of the defect, so none of the numbers below is settled. That leaves no calculated state at a charge of +2, though one there may be stable. It may lie far lower, so any formation energy below may be far too high, and any charge beyond those that were calculated is a guess. As the Fermi level rises through the gap, the defect's charge goes from +1 to 0, then −1. (+1/0) lies 3.01 eV above the valence-band top and 2.00 eV below the conduction-band bottom. (0/−1) lies 4.89 eV above the valence-band top and 0.11 eV below the conduction-band bottom.", "At a charge of −1, with one unpaired electron and 46% of the atoms' spin on one Al, it has 2 H at 1.62 Å, where N had 2 H at 1.01 Å, and lies 0.7 Å off the site, and 2 H atoms have moved 1.2 Å away from the defect's site. At a charge of 0, it has 2 H at 1.62 Å, where N had 2 H at 1.01 Å, and lies 0.9 Å off the site, and 2 H atoms have moved 1.1 Å away from the defect's site. At a charge of +1, with one unpaired electron and 37% of the atoms' spin on one Al, it has 2 H at 1.61 Å, where N had 2 H at 1.01 Å, and lies 1.6 Å off the site, and 3 H atoms have moved 0.8 to 0.9 Å away from the defect's site.", "Formation energy, not settled: 4.20 eV with the Fermi level in mid-gap (1.69 eV at the valence-band top and 4.59 eV at the conduction-band bottom), with chemical potentials, counted from the elements at 0 K, of −2.33 eV for Al and −1.03 eV for N, in equilibrium with N₂ gas at 1000 K and 1 bar, solid AlN from the Materials Project and solid LiNH₂ from the Materials Project. By these energies the crystal can't form from H₂ and N₂ at 1000 K and 1 bar (−0.71 eV for H and −1.03 eV for N), so the growth that needs the least of those gases is taken, whether or not it is the best.", "At a charge of 0 the defect can capture a hole from the valence-band top, which frees 3.01 eV. Its luminescence isn't settled, since its levels aren't, so these numbers are only for information. The atoms then move, by 6.5 amu^½ Å in mass-weighted distance, and give 2.03 eV to phonons, so the emission peaks at 0.98 eV. Of that relaxation, 0.33 eV is the correction for the cell's size, mostly for the ions' polarisation beyond it. The motion and its forces are only those within the cell. By the forces that set off that motion, the phonons' mean energy is 56 meV, and so the Huang–Rhys factor is 36. That makes the band 0.79 eV wide at half its height in the cold, and 0.89 eV at 300 K. The two states' parabolas cross 0.12 eV up, which is the classical barrier to capture without light. Any error in HSE06's gap passes into these energies.", "At a charge of +2 and 0 at least one starting structure didn't settle, or rearranged the whole cell, and is left out. It didn't settle on every site, so a lower one may have been missed. (0/−1) lies inside r²SCAN+rVV10's own conduction band, and is in the gap only if it really stays put while that edge moves to HSE06's.", "These further numbers aren't settled. A state at a charge of +2 isn't counted, since the whole cell rearranged. If it is counted, then by r²SCAN+rVV10's own states, at +2, +1, 0, −1 and −2, (+2/0) lies 1.66 eV below the conduction-band bottom. The formation energy in mid-gap is then 3.00 eV, under the conditions of growth that favour the defect most.", "The remaining notes are on the crystal's structure and ground state.", "Learned potentials relaxed some other structures of this formula and put them higher, and DFT didn't calculate them, so one may still be lower."], "on_the_method": {"known_error": "This sort of defect wasn't checked systematically, but donors' levels deeper than 0.1 eV were 0.4 eV from measured ones on average, and anion vacancies' 0.6 eV; formation energies were 0.5 eV off for Schottky and Frenkel pairs, nearly all in halides, and a like calculation of neutral oxygen vacancies was 0.8 eV off."}}, "run_times": {"this_property": ["Our DFT code, r²SCAN single point, 2 runs (56 atoms): 7 s (96 k-points) and 12 s (24 k-points) on 16 vCPUs.", "Our DFT code, r²SCAN single point with band energies, 3 runs (56 atoms): from 5 s (24 k-points, bands at 5 k-points) to 14 s (48 k-points, bands at 4 k-points) on 16 vCPUs, summing to 28 s.", "Our DFT code, HSE06 single point (56 atoms, 12 k-points): 1.9 min on 16 vCPUs (Intel Xeon).", "Our DFT code, r²SCAN DFPT Γ-point phonons, permittivity and Born charges with their ground state (56 atoms, 24 k-points, further k-points of its own for the field's response): 1.9 min on 16 vCPUs (Intel Xeon).", "pydefect, finite-size charge corrections, 23 runs: 2 to 5 s each on 4 vCPUs (AMD EPYC), summing to 61 s.", "Its runs, timed or not, include those on the perfect crystal, and any on an element, but not those behind its hull of competing phases."]}}